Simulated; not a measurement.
{"series": "Al(CH3CH(CH2)CH3)2(iPr-amd)* (CH3CH(CH2)CH3 is isobutyl, C4H9) (iPr-amd is N,N'-diisopropylacetamidinate, C8H17N2), on the clean faces of conductors", "what_changes": "the face", "about": "These values are gathered from the members' own records, and the series may have further members that aren't given here. A pair of members is compared in the methods that have both. The methods disagree on it if two put it in opposite orders, each by more than any stated margin, and it's otherwise too close to tell if one is within that margin. Signs are counted likewise. A percentage is null where the mean size is within the margin. Agreement between methods doesn't show that they're right.", "quantities": [{"quantity": "the energy of Al(CH3CH(CH2)CH3)2(iPr-amd)(g) → Al(CH3CH(CH2)CH3)2(iPr-amd)*, in eV", "methods_and_checks": ["Plane-wave PAW DFT. rev-vdW-DF2 made the structures and vibrations, from starts that learned potentials proposed, and r²SCAN+rVV10, optB88-vdW and RPBE are single points on those structures. optB88-vdW is close kin to rev-vdW-DF2, so their agreement shows little, and RPBE has no dispersion, so it binds large fragments too weakly. A star marks what is adsorbed. Each fragment is alone in its cell on a clean face, where a film that grows is crowded and rough. Energies are electronic, with no zero-point energy unless they say so. Against 9 binding energies of H, O and small molecules on Ru, Rh and Ir, derived from measurements, the mean absolute error was 0.33 eV (29% of the mean size) in rev-vdW-DF2, 0.49 (43%) in r²SCAN+rVV10, 0.33 (29%) in optB88-vdW and 0.29 (25%) in RPBE. In rev-vdW-DF2, all of them were too strong. RPBE's error is mostly that of NH₃ and two alkanes, which it binds too weakly or not at all. In rev-vdW-DF2, 7 differences between them of over 0.2 eV (0.61 on average) were 25% off, and 100% had the right sign. So rev-vdW-DF2 missed our pass mark (0.2 eV and 25%, with differences under 50% off and 85% right in sign). Trends between faces are barely tested. No measured case had a halogen, a precursor or a large ligand, or was on Mo or a compound. In all 26 whole reactions that were checked against tabulated enthalpies (of metal halides, carbonyls and RuO₄), all four methods put the way from the gaseous precursor to the film too far uphill, by a mean 1.6 to 1.9 eV a molecule (47% to 57% of the mean size). Their spread doesn't show this error, and how it's shared among the steps is unknown."], "members": [{"member": "CoAl(110)", "rev-vdW-DF2": -1.65, "r²SCAN+rVV10": -1.93, "optB88-vdW": -1.74, "RPBE": 1.68}, {"member": "NiAl(100)", "rev-vdW-DF2": -2.06, "r²SCAN+rVV10": -2.28, "optB88-vdW": -2.22, "RPBE": 1.07}, {"member": "NiAl(110)", "rev-vdW-DF2": -1.1, "r²SCAN+rVV10": -1.17, "optB88-vdW": -1.34, "RPBE": 0.49}, {"member": "Ni₂Al₃(10-11)", "note": "In DFT 2 of its 4 starts didn't stay whole, and the lowest of those became Al(CH3CH(CH2)CH3)2* + iPr-amd*, so this minimum may be a high and short-lived one, whose energy is no guide to how strongly the face binds it.", "rev-vdW-DF2": -1.64, "r²SCAN+rVV10": -1.75, "optB88-vdW": -1.84, "RPBE": 0.98}, {"member": "η₂-CuAl(001)", "note": "In DFT 2 of its 4 starts didn't stay whole, and the lowest of those became Al(CH3CH(CH2)CH3)2* + iPr-amd*, so this minimum may be a high and short-lived one, whose energy is no guide to how strongly the face binds it.", "rev-vdW-DF2": -1.36, "r²SCAN+rVV10": -1.44, "optB88-vdW": -1.66, "RPBE": 1.34}, {"member": "θ-CuAl₂(001)", "rev-vdW-DF2": -1.12, "r²SCAN+rVV10": -1.09, "optB88-vdW": -1.33, "RPBE": 0.47}, {"member": "θ-CuAl₂(101)", "rev-vdW-DF2": -1.16, "r²SCAN+rVV10": -1.27, "optB88-vdW": -1.38, "RPBE": 1.25}], "agreement": {"margin": 0.05, "all methods but RPBE": {"on_each_member's_sign": {"agree": 7, "disagree": 0}, "on_each_pair's_order": {"agree": 17, "disagree": 1, "too_close_to_tell": 3}}, "all methods": {"on_each_member's_sign": {"agree": 0, "disagree": 7}, "on_each_pair's_order": {"agree": 5, "disagree": 15, "too_close_to_tell": 1}}, "r²SCAN+rVV10 against rev-vdW-DF2": {"on_each_member's_sign": {"agree": 7, "disagree": 0}, "on_each_pair's_order": {"agree": 18, "disagree": 0, "too_close_to_tell": 3}, "mean_difference": -0.12, "mean_absolute_difference_as_percent_of_the_mean_size": 8.9, "mean_absolute_difference_in_changes_between_members_as_percent_of_their_mean_size": 28.5}, "optB88-vdW against rev-vdW-DF2": {"on_each_member's_sign": {"agree": 7, "disagree": 0}, "on_each_pair's_order": {"agree": 17, "disagree": 0, "too_close_to_tell": 4}, "mean_difference": -0.203, "mean_absolute_difference_as_percent_of_the_mean_size": 14.1, "mean_absolute_difference_in_changes_between_members_as_percent_of_their_mean_size": 18.3}, "RPBE against rev-vdW-DF2": {"on_each_member's_sign": {"agree": 0, "disagree": 7}, "on_each_pair's_order": {"agree": 5, "disagree": 13, "too_close_to_tell": 3}, "mean_difference": 2.48, "mean_absolute_difference_as_percent_of_the_mean_size": 172.2, "mean_absolute_difference_in_changes_between_members_as_percent_of_their_mean_size": 194.3}}}]}